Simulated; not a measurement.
{"material": "amorphous SiO₂/largely crystalline HfO₂ with an oxide layer of 50% Dy and 50% Zr, at 3.6×10¹⁴ cations/cm²", "family": "thinner and thicker dipole layers between amorphous silica and largely crystalline hafnia", "design": {"dopant": "Dy", "codopant": "Zr", "share": 50, "cations": 4}, "added_cations_1e14_per_cm2": {"Dy": 1.81, "Zr": 1.81}, "method": "Learned potentials made this structure. NEP89 quenched the two films, and PET-MAD relaxed them, and then, with every mass set to 25 u, melted the middle of the stack at 5000 K, held it at 3200 K for 4.5 ps, cooled it to 1400 K in 9 ps and then to 100 K, and relaxed it. r²SCAN in our DFT code at 500 eV (PAW, Γ point, dipole correction) then relaxed it for up to 12 steps, towards 0.12 eV/Å. Atoms tagged 0 stayed where the potentials put them, and those tagged 2 moved as one body. The undoped stacks' and crystalline oxides' values were calculated beforehand in our DFT code, with the same PAW files. A threshold shift is the vacuum step of a blank, which is the same stack with a layer of HfO₂, less this stack's. The learned potential is poor for open 4f shells, so it melted Y in place of Dy, and only the DFT relaxation tells the two apart. There Dy is trivalent, with its 4f electrons held in the core, so their levels are left out of the gap. The blank's layer has as many cations as this one. What HSE06 adds to the blank is taken from a blank with eight. No cell was tested for whether bonds still join the silica to the hafnia.", "check_against_measurements": "At this dose the method failed its check. With La, Al and Y, mean shifts from the blank were 0.165 V off, where predicting no shift gives 0.166, though the three came out in the measured order. From the stack with no layer, which wasn't the check's zero, they were 0.05 V off. The measured values were interpolated or scaled from other doses, and the other elements and quantities are unchecked at this one. Measured with Dy alone, in other stacks: about −0.25 V from a 1 nm cap, of which an unknown share reached the interface (Van Elshocht et al., Journal of Vacuum Science and Technology B 27, 209, 2009). No measured shift was compared for Zr.", "limits": "There is no silicon channel, gate metal or fixed charge, and the layer was put at the interface by hand. The potentials have no explicit long-range electrostatics. PET-MAD's energies favour large dipoles more than r²SCAN's do, so it probably exaggerates differences between layers. The slab's free faces can set its gap. The melt's height is fixed by an assumed volume for each oxide, which the added thickness mostly repeats.", "note": "This is one small glass. Its step scatters from glass to glass by 0.6 to 1.2 V, depending on the layer, so only the mean of many is a prediction. A state's shares are as our DFT code divides it among the atoms, and another division would give other shares.", "caution": "Some of these results are doubtful; see the notes after them.", "zero_of_the_shifts": "The blank only adds HfO₂ to HfO₂, which should shift nothing, yet its vacuum step lies 0.21 ± 0.05 V from that of the stack with no layer, for an unknown cause. So the zero of these shifts is unsure by about that much, and those from the blank were mostly more negative than the measured ones. This layer's mean shift is negative from the blank and positive from the stack with no layer, so the calculation doesn't show which way it moves a threshold.", "threshold_shift_of_all_cells_V": {"mean": -0.064, "standard_error": 0.065, "cells": 128, "mean_from_the_stack_with_no_layer": 0.15}, "r2SCAN": {"vacuum_step_hafnia_less_silica_eV": -1.86, "slab_gap_eV": 3.859, "highest_filled_state_shares": {"O": 0.96, "Si": 0.03, "Hf": 0.0, "Dy": 0.0, "Zr": 0.0}, "lowest_empty_state_shares": {"O": 0.39, "Si": 0.0, "Hf": 0.5, "Dy": 0.01, "Zr": 0.1}, "threshold_shift_V": 0.289, "largest_force_left_eV_per_angstrom": 0.06, "dopants": {"Dy": {"effective_coordination_number": 5.0, "oxygen_bond_angstrom": 2.225, "share_of_its_oxygens_on_Si": 0.45, "share_of_its_oxygens_on_Hf": 0.73}, "Zr": {"effective_coordination_number": 5.15, "oxygen_bond_angstrom": 2.049, "share_of_its_oxygens_on_Si": 0.18, "share_of_its_oxygens_on_Hf": 0.91}}, "Si_O_Si_bridges": 42, "oxygens_on_one_Si": 12, "O_O_bonds": 0}, "structure_from_the_learned_potentials": {"cell_angstrom": [10.5, 10.5, 28.0], "elements": "O O O O O Si Si O O O O O O O Si O O Si O O O Si Si Si Si O O Si O O O Si O Si O O O O O O O Si O O O Si O Si O O Si Si O O Si O Si O O Si Si O O O Si O Si O O Si O Si Hf Hf Hf Hf Hf O O O O Hf O O Hf O Hf Hf Hf O O O O Hf O Hf O O O O O O O O O O O O O O O Hf Hf O Hf O Hf O O O Hf O Hf O O O O Hf O Hf O Hf Hf Hf O O O O O O O O O Hf Dy O Zr O O O O O O Zr Dy", "tags": "11101111001111100001111010001011000001101101100001000001001011000110000121212121212221212211122211122221221121121221221211112211111121221221221111111111111", "positions_angstrom": [[3.811, 1.188, 16.885], [2.297, 9.104, 10.92], [2.023, 3.835, 9.977], [6.349, 4.383, 5.882], [7.046, 9.11, 9.24], [4.772, 7.258, 13.274], [2.536, 2.248, 10.289], [9.186, 8.325, 13.567], [3.03, 7.819, 6.234], [0.044, 4.913, 8.613], [9.453, 0.149, 10.084], [8.336, 2.804, 14.946], [7.6, 9.757, 11.715], [8.307, 6.943, 11.593], [2.046, 8.121, 12.22], [4.617, 9.996, 6.403], [5.6, 1.878, 5.888], [1.66, 4.864, 8.669], [2.139, 3.711, 7.637], [5.806, 6.407, 12.331], [1.514, 5.838, 15.342], [7.784, 3.211, 10.903], [2.49, 9.592, 9.387], [7.954, 4.515, 6.146], [6.912, 6.223, 11.173], [3.749, 8.804, 8.583], [10.024, 2.492, 7.568], [2.183, 3.877, 6.016], [6.68, 2.48, 10.018], [4.959, 3.397, 7.962], [0.658, 0.674, 13.848], [9.591, 7.068, 12.577], [3.728, 3.622, 5.586], [8.817, 10.15, 6.282], [9.662, 0.844, 5.551], [1.021, 2.878, 5.42], [1.15, 9.013, 8.581], [7.943, 2.561, 12.376], [6.449, 6.658, 9.659], [2.187, 6.271, 8.074], [7.231, 4.678, 11.126], [7.136, 2.438, 13.794], [5.723, 0.973, 8.361], [9.423, 8.34, 9.882], [1.896, 1.957, 11.754], [6.803, 7.678, 8.433], [1.872, 5.429, 5.607], [10.202, 9.527, 9.065], [5.679, 7.827, 7.264], [1.885, 8.787, 13.658], [5.149, 3.364, 6.334], [10.038, 2.383, 5.94], [9.385, 9.998, 7.784], [8.171, 4.303, 7.762], [5.798, 0.552, 6.779], [4.155, 2.334, 10.228], [9.48, 3.697, 8.51], [8.848, 3.365, 5.4], [5.92, 3.385, 14.161], [4.233, 8.568, 7.069], [8.252, 9.473, 10.292], [9.145, 3.224, 10.019], [7.244, 10.468, 6.399], [8.555, 5.945, 5.63], [9.135, 7.288, 6.349], [3.458, 7.312, 12.29], [5.355, 2.332, 9.146], [8.223, 7.359, 7.708], [0.26, 7.228, 6.527], [1.817, 6.752, 6.562], [8.934, 8.699, 5.548], [1.61, 1.948, 13.346], [1.064, 1.351, 22.164], [5.066, 5.044, 18.475], [3.658, 3.101, 21.079], [0.129, 1.222, 18.46], [8.906, 6.601, 21.055], [6.744, 4.886, 17.239], [2.542, 4.85, 20.783], [1.57, 8.336, 16.683], [7.787, 4.852, 20.771], [5.108, 1.36, 18.434], [5.029, 3.105, 22.552], [7.471, 10.096, 22.589], [6.323, 1.35, 22.175], [9.23, 10.007, 18.907], [3.659, 6.603, 21.076], [0.145, 4.562, 18.439], [8.904, 10.101, 21.054], [2.215, 3.099, 22.6], [3.91, 4.885, 16.791], [4.068, 8.497, 16.879], [6.273, 2.332, 17.111], [6.324, 4.851, 22.172], [10.273, 3.101, 22.53], [1.068, 4.849, 22.166], [6.455, 10.257, 18.364], [0.855, 0.54, 16.525], [9.202, 5.228, 16.635], [5.068, 1.357, 20.593], [5.069, 8.351, 20.592], [7.472, 6.601, 22.586], [2.214, 6.602, 22.592], [5.691, 8.569, 13.658], [7.788, 8.35, 20.768], [10.316, 1.354, 20.574], [6.86, 8.278, 16.856], [8.914, 1.357, 17.205], [10.316, 8.355, 20.576], [6.716, 0.884, 13.961], [8.929, 3.364, 18.859], [6.325, 8.349, 22.17], [0.284, 8.071, 18.451], [7.472, 3.102, 22.588], [1.067, 8.352, 22.163], [3.924, 6.69, 18.817], [3.657, 10.104, 21.075], [5.028, 10.104, 22.547], [9.593, 5.758, 13.53], [2.213, 10.102, 22.596], [8.13, 9.912, 17.22], [9.21, 6.622, 18.962], [8.039, 3.311, 17.005], [6.438, 6.712, 18.85], [10.274, 6.602, 22.53], [5.028, 6.603, 22.552], [4.318, 3.17, 18.967], [5.353, 8.41, 18.44], [9.415, 8.238, 16.938], [7.38, 9.561, 13.611], [4.229, 6.666, 14.697], [3.068, 6.678, 16.303], [8.905, 3.102, 21.056], [10.052, 1.607, 15.29], [2.54, 1.354, 20.78], [10.316, 4.85, 20.578], [10.462, 3.228, 16.517], [2.543, 8.355, 20.782], [5.066, 4.856, 20.593], [3.954, 10.081, 18.95], [10.272, 10.107, 22.529], [7.787, 1.351, 20.777], [1.192, 6.272, 18.253], [7.895, 6.631, 17.449], [0.281, 9.074, 14.954], [8.792, 10.306, 15.219], [10.489, 4.765, 14.957], [1.294, 9.992, 18.767], [0.477, 3.07, 13.896], [2.339, 0.772, 9.432], [2.917, 2.208, 14.213], [0.615, 7.276, 11.973], [1.15, 2.917, 18.798], [2.694, 10.019, 17.272], [4.364, 2.988, 15.541]]}, "structure_after_r2SCAN": {"cell_angstrom": [10.5, 10.5, 28.0], "elements": "O O O O O Si Si O O O O O O O Si O O Si O O O Si Si Si Si O O Si O O O Si O Si O O O O O O O Si O O O Si O Si O O Si Si O O Si O Si O O Si Si O O O Si O Si O O Si O Si Hf Hf Hf Hf Hf O O O O Hf O O Hf O Hf Hf Hf O O O O Hf O Hf O O O O O O O O O O O O O O O Hf Hf O Hf O Hf O O O Hf O Hf O O O O Hf O Hf O Hf Hf Hf O O O O O O O O O Hf Dy O Zr O O O O O O Zr Dy", "tags": "11101111001111100001111010001011000001101101100001000001001011000110000121212121212221212211122211122221221121121221221211112211111121221221221111111111111", "positions_angstrom": [[4.078, 1.272, 16.644], [2.355, 9.22, 10.877], [2.069, 3.864, 9.96], [6.349, 4.383, 5.882], [7.034, 9.095, 9.268], [4.809, 7.233, 13.131], [2.577, 2.258, 10.16], [9.255, 8.325, 13.53], [3.03, 7.819, 6.234], [0.044, 4.913, 8.613], [9.472, 0.146, 10.084], [8.479, 2.818, 14.789], [7.633, 9.798, 11.719], [8.297, 7.026, 11.582], [2.147, 8.174, 12.117], [4.617, 9.996, 6.403], [5.6, 1.878, 5.888], [1.66, 4.864, 8.669], [2.139, 3.711, 7.637], [5.826, 6.312, 12.252], [1.685, 5.854, 15.207], [7.859, 3.177, 10.875], [2.503, 9.637, 9.324], [7.954, 4.515, 6.146], [6.974, 6.187, 11.135], [3.749, 8.804, 8.583], [10.024, 2.492, 7.568], [2.183, 3.877, 6.016], [6.706, 2.561, 9.971], [4.959, 3.397, 7.962], [0.8, 0.652, 13.667], [9.648, 7.117, 12.479], [3.728, 3.622, 5.586], [8.817, 10.15, 6.282], [9.662, 0.844, 5.551], [1.021, 2.878, 5.42], [1.15, 9.013, 8.581], [8.008, 2.41, 12.285], [6.49, 6.601, 9.624], [2.187, 6.271, 8.074], [7.448, 4.677, 11.169], [7.239, 2.383, 13.718], [5.723, 0.973, 8.361], [9.425, 8.337, 9.873], [1.925, 1.892, 11.584], [6.803, 7.678, 8.433], [1.872, 5.429, 5.607], [10.202, 9.527, 9.065], [5.679, 7.827, 7.264], [2.11, 8.812, 13.573], [5.149, 3.364, 6.334], [10.038, 2.383, 5.94], [9.385, 9.998, 7.784], [8.171, 4.303, 7.762], [5.798, 0.552, 6.779], [4.188, 2.332, 10.209], [9.48, 3.697, 8.51], [8.848, 3.365, 5.4], [6.046, 3.385, 13.988], [4.233, 8.568, 7.069], [8.262, 9.478, 10.291], [9.214, 3.158, 10.0], [7.244, 10.468, 6.399], [8.555, 5.945, 5.63], [9.135, 7.288, 6.349], [3.521, 7.299, 12.109], [5.38, 2.342, 9.13], [8.223, 7.359, 7.708], [0.26, 7.228, 6.527], [1.817, 6.752, 6.562], [8.934, 8.699, 5.548], [1.724, 1.932, 13.164], [1.42, 1.433, 21.913], [5.363, 5.099, 18.22], [4.014, 3.183, 20.828], [0.436, 1.345, 18.207], [9.263, 6.683, 20.804], [7.029, 4.981, 17.003], [2.898, 4.932, 20.532], [1.796, 8.431, 16.48], [8.143, 4.934, 20.52], [5.379, 1.439, 18.195], [5.385, 3.187, 22.301], [7.827, 10.178, 22.338], [6.679, 1.432, 21.924], [9.567, 10.051, 18.668], [4.015, 6.685, 20.825], [0.456, 4.667, 18.185], [9.261, 10.183, 20.804], [2.572, 3.181, 22.349], [4.129, 4.927, 16.624], [4.298, 8.552, 16.643], [6.563, 2.432, 16.963], [6.68, 4.933, 21.921], [10.63, 3.183, 22.28], [1.424, 4.931, 21.914], [6.731, 10.327, 18.136], [1.081, 0.604, 16.299], [9.478, 5.301, 16.428], [5.424, 1.439, 20.342], [5.425, 8.433, 20.341], [7.828, 6.683, 22.335], [2.57, 6.684, 22.341], [5.731, 8.543, 13.502], [8.144, 8.432, 20.517], [10.672, 1.436, 20.323], [7.124, 8.367, 16.568], [9.166, 1.429, 17.035], [10.672, 8.437, 20.325], [6.785, 0.851, 14.005], [9.272, 3.437, 18.645], [6.681, 8.431, 21.919], [0.563, 8.194, 18.216], [7.828, 3.184, 22.337], [1.424, 8.434, 21.912], [4.233, 6.761, 18.568], [4.013, 10.186, 20.824], [5.384, 10.186, 22.296], [9.718, 5.757, 13.349], [2.569, 10.184, 22.345], [8.395, 10.003, 17.028], [9.537, 6.695, 18.71], [8.317, 3.396, 16.817], [6.741, 6.819, 18.596], [10.631, 6.684, 22.279], [5.384, 6.685, 22.301], [4.596, 3.243, 18.742], [5.625, 8.49, 18.164], [9.673, 8.323, 16.718], [7.426, 9.522, 13.591], [4.28, 6.646, 14.546], [3.214, 6.722, 16.224], [9.261, 3.184, 20.805], [10.211, 1.632, 15.086], [2.896, 1.436, 20.53], [10.672, 4.932, 20.327], [10.656, 3.269, 16.294], [2.899, 8.437, 20.531], [5.422, 4.938, 20.342], [4.25, 10.147, 18.694], [10.628, 10.189, 22.278], [8.143, 1.433, 20.526], [1.525, 6.376, 17.989], [8.18, 6.728, 17.21], [0.451, 9.122, 14.782], [8.98, 10.383, 15.043], [10.69, 4.792, 14.734], [1.612, 10.11, 18.542], [0.601, 3.062, 13.688], [2.381, 0.811, 9.268], [3.035, 2.236, 14.009], [0.675, 7.392, 11.902], [1.485, 3.028, 18.496], [2.961, 10.103, 17.016], [4.461, 3.072, 15.324]]}, "notes_on_the_results": {"known_limit": "Where our DFT code holds a lanthanide's 4f shell in the core, it uses pslibrary's PAW files with an added f projector. That projector was set by agreement with VASP, so a repeat in VASP isn't wholly independent. "}, "run_times": ["melt and quench of 2 cells with the learned potential PET-MAD, 64 runs (155 atoms): 1,913 to 5,503 s each on 4 vCPUs (AMD EPYC, Intel Xeon).", "r²SCAN relaxation in our DFT code, 128 runs (155 atoms): 96 to 713 s each on 16 vCPUs (AMD EPYC, Intel Xeon).", "HSE06 single point in our DFT code, 4 runs (155 atoms): 552 to 812 s each on 16 vCPUs (AMD EPYC)."]}